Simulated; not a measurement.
{"formula": "NH4LiPO3F", "space_group": "P2_1/c", "property": "Seebeck coefficient against doping and temperature", "of": {"carriers": "electrons"}, "method": {"name": "Boltzmann equation at a constant relaxation time, on r²SCAN's bands with spin–orbit coupling and without rVV10", "program": "The DFT code and BoltzTraP2 26.3.1", "known_error": "In our only tests with gaps over 1 eV in r²SCAN, on three oxides and TiCoSb, whose gaps reach 2.2 eV, it fell short of all 14 measured coefficients, typically by a third. Our checks add no k-points between the lines that a note describes, so a value can occasionally be off by several times what they show, above all where many bands cross near an edge, as in a supercell."}, "notes": ["Each mass is that of one parabolic band with as many electrons and the same conductivity or Seebeck coefficient.", "The values without an axis are for grains of all orientations side by side. In so low a symmetry the axes are the conductivity's principal ones, which are found anew at each doping and temperature.", "While one sign of carrier conducts, the coefficient depends on how the relaxation time changes with energy, and not on its length. The second set of values has scattering in proportion to the density of states, which in doped crystals missed measurements by more, nearly always falling short, and sometimes had the wrong sign.", "The highest power factor is sought among the dopings of 10¹⁷ to 10²¹ per cm³ that give the coefficient the carriers' own sign, and leave the Fermi level within 0.5 eV of the gap.", "Doping only moves the Fermi level in the static crystal's bands, which is crude at 10²¹ per cm³. Phonon drag and polarons are left out, and whether the crystal can be so doped or so heated isn't calculated.", "The remaining notes are on the crystal's structure and ground state.", "The gap in r²SCAN+rVV10 is typically 20 to 30% too narrow, by our tests."], "caution": "Some of these results are doubtful; see the notes after them.", "structure": {"cell": {"a": 5.47, "b": 4.935, "c": 14.084, "beta": 91.36}, "sites": [["Li", "4e", 0.1835, 0.0601, 0.2459], ["P", "4e", 0.297, 0.5653, 0.1429], ["O", "4e", 0.1269, 0.0714, 0.7106], ["O", "4e", 0.2409, 0.6365, 0.6257], ["O", "4e", 0.4335, 0.012, 0.3397], ["N", "4e", 0.24, 0.5439, 0.4225], ["H", "4e", 0.0602, -0.0053, 0.9029], ["H", "4e", 0.2548, -0.0601, 0.9955], ["H", "4e", 0.3025, 0.7209, 0.3912], ["H", "4e", 0.3407, 0.1172, 0.8991], ["F", "4e", 0.2396, 0.0733, 0.5424]], "relaxed_in": "r²SCAN+rVV10", "starting_structure": "a measured one from the Crystallography Open Database"}, "values": {"net_doping_per_cm3": [1e+18, 1e+19, 1e+20, 1e+21], "seebeck_coefficient_microvolt_per_K": {"300 K": [-412, -220, -72, null], "600 K": [-502, -306, -130, null], "900 K": [-555, -358, -172, null]}, "seebeck_coefficient_with_scattering_by_density_of_states_microvolt_per_K": {"300 K": [-368, -180, -48, null], "600 K": [-456, -261, -94, null], "900 K": [-507, -311, -131, null]}, "seebeck_coefficient_by_axis_microvolt_per_K": {"best conducting": {"300 K": [-412, -220, -72, null], "600 K": [-502, -306, -130, null], "900 K": [-555, -358, -172, null]}, "second": {"300 K": [-412, -220, -72, null], "600 K": [-502, -306, -130, null], "900 K": [-555, -358, -173, null]}, "third": {"300 K": [-412, -221, -72, null], "600 K": [-502, -306, -130, null], "900 K": [-554, -357, -171, null]}}, "conductivity_over_relaxation_time_1e18_per_ohm_m_s": {"300 K": [0.052, 0.52, 5.1, null], "600 K": [0.051, 0.51, 5.0, null], "900 K": [0.05, 0.5, 4.9, null]}, "conductivity_over_relaxation_time_by_axis_1e18_per_ohm_m_s": {"best conducting": {"300 K": [0.053, 0.53, 5.2, null], "600 K": [0.052, 0.52, 5.1, null], "900 K": [0.051, 0.51, 5.0, null]}, "second": {"300 K": [0.052, 0.52, 5.1, null], "600 K": [0.051, 0.51, 5.0, null], "900 K": [0.05, 0.5, 4.9, null]}, "third": {"300 K": [0.051, 0.51, 5.0, null], "600 K": [0.05, 0.5, 4.9, null], "900 K": [0.049, 0.49, 4.8, null]}}, "fermi_level_above_the_conduction_band_bottom_eV": {"300 K": [-0.06, 0.01, 0.14, null], "600 K": [-0.17, -0.05, 0.13, null], "900 K": [-0.31, -0.12, 0.1, null]}, "conductivity_mass_in_electron_masses": {"300 K": [0.54, 0.54, 0.55, null], "600 K": [0.55, 0.55, 0.56, null], "900 K": [0.56, 0.56, 0.57, null]}, "seebeck_mass_in_electron_masses": {"300 K": [0.53, 0.53, 0.54, null], "600 K": [0.53, 0.54, 0.54, null], "900 K": [0.54, 0.54, 0.54, null]}, "highest_power_factor_over_relaxation_time_1e10_W_per_m_K2_s": {"300 K": 3.0, "600 K": 8.5, "900 K": 15}, "doping_at_that_power_factor_per_cm3": {"300 K": 3e+19, "600 K": 1e+20, "900 K": 2e+20}, "seebeck_coefficient_at_that_power_factor_microvolt_per_K": {"300 K": -131, "600 K": -132, "900 K": -140}, "gap_of_these_bands_eV": 6.19}, "ground_state": {"method": "r²SCAN+rVV10", "program": "dft", "energy_above_hull_meV_per_atom": 0, "magnetic_order": "none"}, "notes_on_the_results": {"notes": ["The bands have a gap of 6.19 eV, against a gap of 6.19 eV without spin–orbit coupling.", "The sums count the calculated bands' states within 1.2 eV of the band edges, with BoltzTraP2's limit on the Fermi function's argument (fd._FD_XMAX) set to 60. For the second set, our script finds the mean squared velocity at each energy in bins of 0.005 meV, on up to eight randomly shifted k-meshes.", "BoltzTraP2 interpolated the bands from 602 k-points that symmetry leaves distinct, and misses further points near the edges by about 1 meV. The crystal's lattice planes lie up to 14.1 Å apart, so each k-point near a band edge was put on a line of 16 across the zone, at right angles to those planes. As a check, the sums were repeated with lines of half as many, and with a Fourier series that is smoother from one line to the next, each time with other random shifts. That changes the given tables of Seebeck coefficients and conductivities by 2% or less, with a coefficient's size taken as at least 86 μV/K and at most 500.", "A null Seebeck coefficient at one doping is where the Fermi level would lie over 0.5 eV beyond the gap, which wasn't calculated."]}, "run_times": {"this_property": ["r²SCAN single point, 2 runs (44 atoms): 7 s (32 k-points) and 11 s (100 k-points) on 16 vCPUs (AMD EPYC).", "r²SCAN single point with band energies, 2 runs (44 atoms, 32 k-points): 7 s (bands at 5 k-points) and 13 s (bands at 70 k-points) on 16 vCPUs (AMD EPYC).", "r²SCAN+SOC single point with band energies, 3 runs (44 atoms, 32 k-points): from 19 s (bands at 33 k-points) to 68 s (bands at 69 k-points) on 16 vCPUs, summing to 1.9 min.", "r²SCAN+SOC single point with band energies, 2 runs (44 atoms, 32 k-points, bands at 235 k-points): 3.0 to 6.2 min each on 16 vCPUs (Intel Xeon).", "BoltzTraP2, band interpolation and Boltzmann transport, 3 runs (44 atoms, 14 bands): from 21 s (306 irreducible k-points) to 29 s (602 irreducible k-points) on 4 vCPUs (AMD EPYC), summing to 78 s.", "Together these used 3.2 vCPU-hours."]}}